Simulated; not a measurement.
{"formula": "Tl2HBr3", "space_group": "C2/c", "property": "spin–orbit splittings at the band edges", "method": {"name": "r²SCAN with spin–orbit coupling", "program": "dft", "known_error": "In our tests on 11 semiconductors with no atom heavier than tellurium, r²SCAN's split-off energies were typically 5% under the measured ones (in Carrier and Wei, arXiv:cond-mat/0403409), while its gaps are usually too narrow, and its spin splittings have had only one test against measurement (Sakano et al., arXiv:1205.3005)."}, "notes": ["The bands, and so the gap, were made self-consistent with spin–orbit coupling, with no atom moved.", "The crystal has an inversion, which with time reversal keeps every level twofold, so no band's spins are split.", "Coordinates of k are in the reciprocal axes of the conventional cell.", "The remaining notes are on the crystal's structure and ground state.", "Without spin–orbit coupling, the gap in r²SCAN+rVV10 of a halide of Tl or Pb is typically about 10% too narrow.", "With spin–orbit coupling a gap in r²SCAN+rVV10 is usually too narrow, so it needn't be nearer the real one than the gap without."], "values": {"r²SCAN_gap_without_the_coupling_eV": 3.0, "r²SCAN_gap_with_the_coupling_eV": 2.72, "valence_top_at": "zone-boundary point k = (1, 0, 0)", "conduction_bottom_at": "zone-boundary point k = (1, 0, 0)", "valence_spin_splitting_meV": 0, "valence_spin_splitting_coefficient_α_eV_Å": 0, "conduction_spin_splitting_meV": 0, "conduction_spin_splitting_coefficient_α_eV_Å": 0}, "structure": {"cell": {"a": 10.662, "b": 8.275, "c": 8.771, "beta": 115.78}, "sites": [["Tl", "8f", 0.1578, 0.1918, 0.1458], ["H", "4e", 0, 0.4606, 0.25], ["Br", "4e", 0, 0.8998, 0.25], ["Br", "8f", 0.1417, 0.4437, 0.4399]], "relaxed_in": "r²SCAN+rVV10", "starting_structure": "a calculated one from the Alexandria database"}, "ground_state": {"method": "r²SCAN+rVV10", "program": "dft", "energy_above_hull_meV_per_atom": 32, "magnetic_order": "none"}, "notes_on_the_results": {"notes": ["Without the coupling, neither edge is a threefold level that lies clear of the other bands, so no split-off energy is given."]}, "run_times": {"this_property": ["r²SCAN single point, 2 runs (12 atoms): 9 s (32 k-points) and 17 s (120 k-points) on 4 vCPUs (Intel Xeon).", "r²SCAN single point with band energies (12 atoms, 32 k-points, bands at 61 k-points): 4 s on 16 vCPUs (AMD EPYC).", "r²SCAN single point with band energies (12 atoms, 32 k-points, bands at 5 k-points): 8 s on 4 vCPUs (Intel Xeon).", "r²SCAN+SOC single point with band energies (12 atoms, 32 k-points, with a search for the band edges over many further k-points): 15 s on 16 vCPUs (Intel Xeon).", "Together these used 7.3 vCPU-minutes."]}}